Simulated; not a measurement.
{"formula": "Ag3TiS4", "space_group": "I-42m", "property": "orbital make-up of the electronic states", "method": {"name": "r²SCAN, with Löwdin's projections of the states", "program": "our DFT code", "known_error": "In our tests on 61 crystals, our DFT code and VASP agreed within 0.05 eV on a centre and 1 point on a share nine times in ten, but another choice of orbitals often changes a share by 10 to 60% of itself, and typically moves a centre by 0.1 eV, or by 0.3 for an early metal's d and 0.7 for a metal's p."}, "notes": ["Our DFT code projects the states on free atoms' orbitals, made orthogonal by Löwdin's method, and our own script averages over energy, so counts and shares are approximate.", "A shell's centre is the mean energy of the middle 80% of its filled states, over all its element's atoms, and its marks are the means around their 10% and 90% points. Its count includes its share of the bonds, so a formally empty shell has one too.", "Energies are from the Fermi level, and states are counted down to −12 eV, or −17 for Ti 3d and S 3p. A shell may have gaps between its marks, so its centre is a mean and needn't be a level. Weight in a distant band can pull a mark far out, and the centre too.", "Densities of states are of both spins, and are converged to about 5%, except beside narrow peaks and in dips. Those at the Fermi level are averaged over about 0.1 eV, so beside a steep edge they take in its tail.", "The rest of the states lies in shells that aren't named, such as most elements' outer s, or in no orbital, as between the atoms. Most metals' empty p shells aren't projected on, so their neighbours' counts and shares take in part of that weight."], "structure": {"cell": {"a": 5.672, "c": 11.314}, "sites": [["Ag", "2a", 0, 0, 0], ["Ag", "4d", 0, 0.5, 0.25], ["Ti", "2b", 0, 0, 0.5], ["S", "8i", 0.2317, 0.2317, 0.3846]], "relaxed_in": "r²SCAN", "starting_structure": "a calculated one from the Alexandria database"}, "values": {"filled_shells": {"Ag 4d": {"electrons_per_atom": 9.7, "centre_eV": -3.32, "lower_mark_eV": -4.5, "upper_mark_eV": -1.2}, "Ti 3d": {"electrons_per_atom": 2.6, "centre_eV": -2.24, "lower_mark_eV": null, "upper_mark_eV": -0.6}, "S 3p": {"electrons_per_atom": 4.8, "centre_eV": -2.74, "lower_mark_eV": -4.5, "upper_mark_eV": -0.5}}, "states_at_the_fermi_level_per_eV_per_atom": 0.72, "mean_states_per_eV_per_atom_in_ranges_from_the_fermi_level": {"−1.5 to 0 eV": 0.97, "−0.3 to 0 eV": 0.76, "0 to 0.3 eV": 0.42, "0 to 1.5 eV": 0.083}, "shares_at_the_fermi_level_percent": {"S 3p": 66, "Ag 4d": 27, "Ti 3d": 4, "the rest": 3}, "states_at_the_fermi_level_per_eV_per_atom_of_its_element": {"Ag 4d": 0.53, "Ti 3d": 0.24, "S 3p": 0.95}}, "ground_state": {"method": "r²SCAN", "program": "our DFT code", "energy_above_hull_meV_per_atom": 67, "magnetic_order": "none"}, "notes_on_the_results": {"notes": ["Part of Ti 3d lies far down, among the s bands, which pull its lower mark down to −6.6 eV, so that isn't given as a value.", "Within 1.5 eV of the Fermi level the density of states, per eV and atom and averaged over about 0.1 eV, is highest (1.46) at −1.35 eV. It stays above half of that from −2.08 to −0.63 eV, which reaches beyond those 1.5 eV. Unaveraged, it is under 0.002, as in a gap or a very light band, from about +0.27 to +1.67 eV."]}, "run_times": {"this_property": ["Our DFT code, r²SCAN single point with density of states (8 atoms, 7×7×7 k-mesh, 13×13×13 k-mesh for the density of states): 17 s on 16 vCPUs (AMD EPYC)."]}}